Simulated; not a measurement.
{"property": "core-level binding energies and their shifts (XPS)", "surface": "Ru(0001), with a full layer of H in fcc hollows", "species": "APTES ((3-aminopropyl)triethoxysilane), after a reaction on the surface. It has become C9H24NO3Si (with H from the slab, with no bond to the surface). Within the slab 3 Ru–H bonds opened.", "structure_from": "r²SCAN+rVV10 in our DFT code relaxed it, after a search with a learned potential. That search was for the whole adsorbate and met this product on the way, so other products may lie lower, and the barrier to it wasn't calculated. In that functional it lies at -1.42 eV from the clean slab and the free adsorbate.", "series": ["Core levels of the products of the adsorption of APTES on Ru(0001), changing how the surface is ended"], "slab": "The slab was cut from the bulk crystal, with 4 atomic layers. The lowest 2 are held at the bulk's places. Its pattern was then repeated in a wider cell. Here its cell has 100 Ru, 48 H, N, 9 C, Si and 3 O in all, on 1.57 nm², which makes 0.63 of the added species per nm².", "definition": "A binding energy is the energy that takes one electron out of that atom's core shell, with the other electrons relaxed and the nuclei held, as in the main line of an X-ray photoelectron spectrum (XPS). It counts from the Fermi level. For a shift from a gas, the clean face's work function is added. A shift is this line less the other, so that a positive one is a higher binding energy. Its initial-state part is the change in the depth of the shell's Kohn–Sham level without a hole, and its final-state part is the rest, which is negative where the hole is better screened. Satellites, multiplets and vibrations are left out.", "method": "Plane-wave PAW DFT in VASP 6.6.1, in r²SCAN, RPBE and PBEsol, all on that one structure, with a cutoff of 450 eV, real-space projectors, Gaussian smearing of 0.15 eV, a shifted 3×3 mesh, and the Coulomb kernel cut off across the vacuum. The PAW files are Ru, H, N_GW, C, Si_GW and O. Each energy is the difference of two self-consistent total energies, with and without the hole (ΔSCF). The hole is spherical and has no spin, and the rest of the core is frozen. The runs have no spin. The electron goes to the Fermi level. Our own classical correction, for a charge and its mirror image with the calculated dipole, takes out the repulsion of the hole's periodic images. Charges are Bader's, from critic2, and count the hole's own. They're only a rough guide to a shift, since a hole makes its atom's basin swell, and the border between two atoms of one element moves easily. So a species' gain of Bader electrons overstates what the hole draws from the slab, most of all where its atom is bonded to the surface. A bond here is a distance within about 0.4 Å of the sum of two covalent radii. For H that is 0.3 Å, so a line's fragment may be named without an H that bridges to the surface.", "scale": "The calculation gives only differences, so each functional is made to match one measured line of each element, which no shift depends on: Si 2p3/2 at 107.1 eV in SiH4 gas (our estimate from the 107.3 eV that Ozaki et al., 2016 give for Si 2p, which we take for the doublet's centre); O 1s at 539.9 eV in H2O gas (as given by Ozaki et al., 2016); N 1s at 405.52 eV in NH3 gas (as given by Jana and Herbert, 2023); C 1s at 290.84 eV in CH4 gas (as given by Wang and Chong, 2025); Ru 3d5/2 at 280 eV from the Fermi level in ruthenium (as given by the X-Ray Data Booklet).", "known_errors": "Our lab check was on faces of metals, clean and with atoms or small molecules. r²SCAN missed 19 measured shifts of the substrate's own top atoms by 0.07 eV on average, or 20% of their mean size (RPBE by 0.06 eV and PBEsol by 0.06 eV), and by 0.1 at most, and had the right sign in 15 of the 15 of 0.2 eV or more. It missed 34 binding energies by 0.20 eV on average, or 0.05% (RPBE by 0.26 eV and PBEsol by 0.27 eV), and by 0.7 at most. In a change of those from one species or surface to another it missed by 0.29 eV, or 23% of the changes' mean size. That met our own marks. It had no case like this one, with such a species on this sort of substrate, so these values' errors may be larger. On the molecules by which we chose the PAW files, r²SCAN's shifts differed on average from those of all-electron PySCF, whose whole core relaxes, by 0.18 eV for Si (7%; 6 molecules; 0.11 eV in the final-state part alone), 0.03 eV for O (2%; 8 molecules; 0.05 eV in the final-state part alone), 0.04 eV for N (1%; 8 molecules; 0.02 eV in the final-state part alone), 0.05 eV for C (1%; 10 molecules; 0.03 eV in the final-state part alone) and 0.34 eV for Ru (5%; 3 molecules; 0.07 eV in the final-state part alone). In tests on Al, Cu or Ru, a line moved by 0.02 eV on average and 0.07 at most with the holes twice as far apart, at the same coverage (6 holes, in PBEsol); by 0.01 eV on average and 0.02 at most with a finer k-mesh (6 holes, in PBEsol); by 0.04 eV on average and 0.14 at most with a cutoff of 600 eV and exact projectors (6 holes, in r²SCAN). At the top of a tall species the holes' distance moved one by 0.11 eV. No thicker slab of a metal was tested. No shift of a surface species from a free molecule was checked against measurements, and such a one also has the error of the face's vacuum level. The lines are for this coverage, and include the field of the species in the other cells. In three PBEsol tests outside metals, a quarter of the coverage moved a line by 0.14 to 0.37 eV, or 14 to 27% of the species' change to the vacuum level. A line also depends on its structure: bonds 0.02 Å shorter moved one molecule's Hf 4f by 0.22 eV.", "substrate": {"about": "Its own lines are of a hole in a supercell of 96 atoms of the bulk crystal, at the slab's calculated lattice. The scales' crystals have lattices of their own, so even a pure metal's line can differ a little from the one that sets its scale.", "binding_energy_eV": {"Ru 3d5/2": {"r²SCAN": 279.99, "RPBE": 280.0, "PBEsol": 279.99}}, "clean_face's_work_function_eV": {"r²SCAN": 5.0, "RPBE": 4.84, "PBEsol": 5.03}, "work_function_with_the_species_in_r²SCAN_eV": 3.49}, "lines": [{"line": "Si 2p3/2", "atom": "Si1", "which_is": "Si in C9H24NO3Si (which has no bond to the surface), bonded to 3 O and C", "atoms_like_it_with_itself": 1, "bond_lengths_ang": {"O": [1.62, 1.63, 1.65], "C": [1.86]}, "height_over_the_clean_face's_outermost_heavy_atom_ang": 4.9, "doubt": "With a hole in every cell the work function is under 2 eV, so the species probably draws too many electrons. In one such test, putting the holes twice as far apart cut those by 30%, and the line by 0.11 eV.", "binding_energy_eV": {"r²SCAN": 102.64, "RPBE": 102.62, "PBEsol": 102.44}, "shifts": [{"from": "free APTES's Si bonded to 3 O and C", "eV": {"r²SCAN": 0.8, "RPBE": 0.78, "PBEsol": 0.73}, "initial-state_part_in_r²SCAN_eV": 1.91, "final-state_part_in_r²SCAN_eV": -1.11}], "in_r²SCAN": {"bader_charge_without_and_with_the_hole_e": [3.09, 2.9], "species'_gain_of_bader_electrons_with_the_hole": 0.21, "correction_for_the_hole's_images_already_included_eV": -0.28}}, {"line": "O 1s", "atom": "O2", "which_is": "O in C9H24NO3Si (which has no bond to the surface), bonded to C and Si", "atoms_like_it_with_itself": 3, "bond_lengths_ang": {"C": [1.43], "Si": [1.63]}, "height_over_the_clean_face's_outermost_heavy_atom_ang": 6.4, "doubt": "With a hole in every cell the work function is under 2 eV, so the species probably draws too many electrons. In one such test, putting the holes twice as far apart cut those by 30%, and the line by 0.11 eV.", "binding_energy_eV": {"r²SCAN": 533.42, "RPBE": 533.43, "PBEsol": 533.39}, "shifts": [{"from": "free APTES's O bonded to C and Si", "eV": {"r²SCAN": 1.11, "RPBE": 1.08, "PBEsol": 1.01}, "initial-state_part_in_r²SCAN_eV": 1.87, "final-state_part_in_r²SCAN_eV": -0.76}], "in_r²SCAN": {"bader_charge_without_and_with_the_hole_e": [-1.4, -0.81], "species'_gain_of_bader_electrons_with_the_hole": 0.37, "range_of_the_like_atoms'_initial-state_shifts_from_this_one_eV": [-0.2, 0.24], "correction_for_the_hole's_images_already_included_eV": -0.36}}, {"line": "N 1s", "atom": "N3", "which_is": "N in C9H24NO3Si (which has no bond to the surface), bonded to 3 H and C", "atoms_like_it_with_itself": 1, "bond_lengths_ang": {"H": [1.02, 1.05, 1.05], "C": [1.49]}, "hydrogen_bonds": ["donated to O, 1.76 Å from the H"], "height_over_the_clean_face's_outermost_heavy_atom_ang": 3.1, "doubt": "The hole draws much of an electron from the slab, although its species has no bond to the surface. That state may be weak in a spectrum, whose main line would then lie higher.", "binding_energy_eV": {"r²SCAN": 401.98, "RPBE": 401.96, "PBEsol": 401.8}, "shifts": [{"from": "free APTES's N bonded to 2 H and C", "eV": {"r²SCAN": 2.42, "RPBE": 2.29, "PBEsol": 2.23}, "initial-state_part_in_r²SCAN_eV": 4.76, "final-state_part_in_r²SCAN_eV": -2.34}], "in_r²SCAN": {"bader_charge_without_and_with_the_hole_e": [-1.25, -1.37], "species'_gain_of_bader_electrons_with_the_hole": 0.46, "correction_for_the_hole's_images_already_included_eV": -0.05}}, {"line": "C 1s", "atom": "C4", "which_is": "C in C9H24NO3Si (which has no bond to the surface), bonded to 2 H, O and C", "atoms_like_it_with_itself": 1, "bond_lengths_ang": {"H": [1.1, 1.1], "O": [1.44], "C": [1.51]}, "height_over_the_clean_face's_outermost_heavy_atom_ang": 3.9, "doubt": "With a hole in every cell the work function is under 2 eV, so the species probably draws too many electrons. In one such test, putting the holes twice as far apart cut those by 30%, and the line by 0.11 eV.", "binding_energy_eV": {"r²SCAN": 286.71, "RPBE": 286.69, "PBEsol": 286.6}, "shifts": [{"from": "free APTES's C bonded to 2 H, O and C", "eV": {"r²SCAN": -0.17, "RPBE": -0.23, "PBEsol": -0.24}, "initial-state_part_in_r²SCAN_eV": 1.29, "final-state_part_in_r²SCAN_eV": -1.46}], "in_r²SCAN": {"bader_charge_without_and_with_the_hole_e": [0.48, -0.59], "species'_gain_of_bader_electrons_with_the_hole": 0.21, "correction_for_the_hole's_images_already_included_eV": -0.16}}, {"line": "C 1s", "atom": "C5", "which_is": "C in C9H24NO3Si (which has no bond to the surface), bonded to 2 H, O and C", "atoms_like_it_with_itself": 2, "bond_lengths_ang": {"H": [1.09, 1.1], "O": [1.44], "C": [1.51]}, "height_over_the_clean_face's_outermost_heavy_atom_ang": 4.1, "doubt": "With a hole in every cell the work function is under 2 eV, so the species probably draws too many electrons. In one such test, putting the holes twice as far apart cut those by 30%, and the line by 0.11 eV.", "binding_energy_eV": {"r²SCAN": 287.21, "RPBE": 287.21, "PBEsol": 287.09}, "shifts": [{"from": "free APTES's C bonded to 2 H, O and C", "eV": {"r²SCAN": 0.33, "RPBE": 0.29, "PBEsol": 0.25}, "initial-state_part_in_r²SCAN_eV": 1.69, "final-state_part_in_r²SCAN_eV": -1.36}], "in_r²SCAN": {"bader_charge_without_and_with_the_hole_e": [0.5, -0.56], "species'_gain_of_bader_electrons_with_the_hole": 0.23, "correction_for_the_hole's_images_already_included_eV": -0.18}}, {"line": "C 1s", "atom": "C6", "which_is": "C in C9H24NO3Si (which has no bond to the surface), bonded to 2 H, C and Si", "atoms_like_it_with_itself": 1, "bond_lengths_ang": {"H": [1.09, 1.1], "C": [1.54], "Si": [1.86]}, "height_over_the_clean_face's_outermost_heavy_atom_ang": 4.1, "doubt": "With a hole in every cell the work function is under 2 eV, so the species probably draws too many electrons. In one such test, putting the holes twice as far apart cut those by 30%, and the line by 0.11 eV.", "binding_energy_eV": {"r²SCAN": 285.02, "RPBE": 285.09, "PBEsol": 285.02}, "shifts": [{"from": "free APTES's C bonded to 2 H, C and Si", "eV": {"r²SCAN": 0.56, "RPBE": 0.51, "PBEsol": 0.48}, "initial-state_part_in_r²SCAN_eV": 1.87, "final-state_part_in_r²SCAN_eV": -1.31}], "in_r²SCAN": {"bader_charge_without_and_with_the_hole_e": [-0.76, -1.41], "species'_gain_of_bader_electrons_with_the_hole": 0.21, "correction_for_the_hole's_images_already_included_eV": -0.18}}, {"line": "C 1s", "atom": "C7", "which_is": "C in C9H24NO3Si (which has no bond to the surface), bonded to 2 H, N and C", "atoms_like_it_with_itself": 1, "bond_lengths_ang": {"H": [1.09, 1.09], "N": [1.49], "C": [1.52]}, "height_over_the_clean_face's_outermost_heavy_atom_ang": 4.3, "doubt": "With a hole in every cell the work function is under 2 eV, so the species probably draws too many electrons. In one such test, putting the holes twice as far apart cut those by 30%, and the line by 0.11 eV.", "binding_energy_eV": {"r²SCAN": 287.38, "RPBE": 287.38, "PBEsol": 287.25}, "shifts": [{"from": "free APTES's C bonded to 2 H, N and C", "eV": {"r²SCAN": 1.44, "RPBE": 1.35, "PBEsol": 1.31}, "initial-state_part_in_r²SCAN_eV": 2.91, "final-state_part_in_r²SCAN_eV": -1.47}], "in_r²SCAN": {"bader_charge_without_and_with_the_hole_e": [0.26, -0.77], "species'_gain_of_bader_electrons_with_the_hole": 0.35, "correction_for_the_hole's_images_already_included_eV": -0.14}}, {"line": "C 1s", "atom": "C8", "which_is": "C in C9H24NO3Si (which has no bond to the surface), bonded to 3 H and C", "atoms_like_it_with_itself": 3, "bond_lengths_ang": {"H": [1.09, 1.09, 1.09], "C": [1.51]}, "height_over_the_clean_face's_outermost_heavy_atom_ang": 4.1, "doubt": "With a hole in every cell the work function is under 2 eV, so the species probably draws too many electrons. In one such test, putting the holes twice as far apart cut those by 30%, and the line by 0.11 eV.", "binding_energy_eV": {"r²SCAN": 285.31, "RPBE": 285.38, "PBEsol": 285.22}, "shifts": [{"from": "free APTES's C bonded to 3 H and C", "eV": {"r²SCAN": -0.02, "RPBE": -0.07, "PBEsol": -0.1}, "initial-state_part_in_r²SCAN_eV": 1.45, "final-state_part_in_r²SCAN_eV": -1.47}], "in_r²SCAN": {"bader_charge_without_and_with_the_hole_e": [0.0, -1.11], "species'_gain_of_bader_electrons_with_the_hole": 0.19, "range_of_the_like_atoms'_initial-state_shifts_from_this_one_eV": [-0.22, 0.29], "correction_for_the_hole's_images_already_included_eV": -0.18}}, {"line": "C 1s", "atom": "C9", "which_is": "C in C9H24NO3Si (which has no bond to the surface), bonded to 2 H and 2 C", "atoms_like_it_with_itself": 1, "bond_lengths_ang": {"H": [1.09, 1.1], "C": [1.52, 1.54]}, "height_over_the_clean_face's_outermost_heavy_atom_ang": 4.3, "doubt": "With a hole in every cell the work function is under 2 eV, so the species probably draws too many electrons. In one such test, putting the holes twice as far apart cut those by 30%, and the line by 0.11 eV.", "binding_energy_eV": {"r²SCAN": 286.12, "RPBE": 286.2, "PBEsol": 286.07}, "shifts": [{"from": "free APTES's C bonded to 2 H and 2 C", "eV": {"r²SCAN": 0.94, "RPBE": 0.9, "PBEsol": 0.85}, "initial-state_part_in_r²SCAN_eV": 2.23, "final-state_part_in_r²SCAN_eV": -1.29}], "in_r²SCAN": {"bader_charge_without_and_with_the_hole_e": [0.06, -1.04], "species'_gain_of_bader_electrons_with_the_hole": 0.23, "correction_for_the_hole's_images_already_included_eV": -0.18}}, {"line": "Ru 3d5/2", "atom": "Ru10", "which_is": "surface Ru bonded to 2 H and 9 Ru", "atoms_like_it_with_itself": 3, "bond_lengths_ang": {"H": [1.87, 1.88], "Ru": "2.60 to 2.72"}, "height_over_the_clean_face's_outermost_heavy_atom_ang": 0.0, "binding_energy_eV": {"r²SCAN": 279.71, "RPBE": 279.72, "PBEsol": 279.71}, "shifts": [{"from": "the substrate's own line", "eV": {"r²SCAN": -0.29, "RPBE": -0.27, "PBEsol": -0.28}, "initial-state_part_in_r²SCAN_eV": -0.22, "final-state_part_in_r²SCAN_eV": -0.07}], "in_r²SCAN": {"bader_charge_without_and_with_the_hole_e": [0.08, -0.23], "correction_for_the_hole's_images_already_included_eV": 0.0}}], "agreement_of_the_functionals": {"shifts_whose_sign_they_agree_on": 9, "shifts_whose_sign_they_disagree_on": 0, "other_shifts_within_0.1_eV_of_zero_in_one_or_more": 1, "their_mean_span": "0.09 eV, or 11% of the shifts' mean size"}, "clean_face's_top_atoms'_binding_energies_in_r²SCAN_eV": ["Ru bonded to 3 H and 9 Ru, 0.0 Å deep: 279.77", "Ru bonded to 12 Ru, 2.1 Å deep: 280.10"], "structure": {"about": "In Å, with z along the outward normal. The atoms with lines are numbered, and the rest of the species and the slab's nearest atoms follow.", "cell_ang": [[13.485, 0.0, 0.0], [-6.743, 11.678, 0.0], [0.0, 0.0, 26.0]], "atoms": ["Si1 0.00 0.00 0.00", "O2 0.53 -0.31 1.51", "N3 2.83 -0.90 -1.79", "C4 -2.37 0.77 -1.02", "C5 -0.23 -2.67 -0.77", "C6 1.04 1.30 -0.83", "C7 3.23 -0.08 -0.61", "C8 -1.74 -2.76 -0.81", "C9 2.57 1.29 -0.63", "Ru10 3.13 -2.30 -4.94", "H 1.82 -1.14 -1.72", "O 0.24 -1.32 -0.97", "C -0.28 -0.75 2.60", "C 0.51 -0.62 3.88", "O -1.57 0.41 0.12", "C -3.83 0.56 -0.69", "H 2.98 -0.41 -2.71", "H 3.37 -1.76 -1.88", "H 2.93 -0.64 0.28", "H 4.31 0.01 -0.62", "H 2.82 1.76 0.32", "H 3.03 1.90 -1.42", "H 0.80 1.22 -1.90", "H 0.66 2.28 -0.53", "H 0.21 -3.25 -1.58", "H 0.17 -3.04 0.18", "H -2.12 -2.35 -1.75", "H -2.20 -2.23 0.02", "H -2.04 -3.81 -0.76", "H -0.58 -1.79 2.44", "H -1.20 -0.15 2.64", "H 0.79 0.42 4.05", "H 1.41 -1.22 3.84", "H -0.09 -0.95 4.73", "H -2.17 1.81 -1.28", "H -2.09 0.15 -1.88", "H -4.04 -0.49 -0.48", "H -4.45 0.87 -1.53", "H -4.11 1.16 0.19", "H 4.46 -3.07 -3.87", "H 1.79 -3.07 -3.87", "H -2.26 -0.77 -3.88", "H 1.79 1.55 -3.89", "Ru 1.80 0.00 -4.94", "H -0.91 -3.10 -3.88", "H -3.61 1.57 -3.87", "H 0.46 -0.76 -3.88", "Ru 4.48 -1.54 -7.02", "Ru 1.78 -1.55 -7.02", "Ru 3.13 -3.88 -7.01", "H -0.92 1.57 -3.87", "Ru 4.46 0.00 -4.93", "Ru 5.81 -2.31 -4.90", "Ru 0.45 -2.31 -4.90", "H -3.62 -3.10 -3.87", "H 4.47 1.54 -3.87", "Ru 4.47 -4.66 -4.90", "Ru 1.78 -4.66 -4.90", "H -4.97 -0.77 -3.86", "H 7.17 1.57 -3.86", "H 5.79 -0.76 -3.86", "Ru -2.27 -2.32 -4.90", "H 0.43 -5.43 -3.86"]}, "run_times": ["the ground state of a slab in VASP, in PBEsol and then RPBE and then r²SCAN (162 atoms): 4,721 s on 16 vCPUs (AMD EPYC).", "a core hole of a slab in VASP, in PBEsol and then RPBE and then r²SCAN, 10 runs (162 atoms): 5,606 to 9,221 s each on 16 vCPUs (AMD EPYC, Intel Xeon)."]}